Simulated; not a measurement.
{"formula": "CuGaO2", "space_group": "R-3m", "property": "the optical frequencies, with the atoms that move in each", "method": {"name": "lattice dynamics at Γ, starting from the crystal as relaxed in RPBE", "program": "our DFT code", "run_in": "RPBE", "as_run": ["Our DFT code calculated the vibrations at Γ by perturbation theory in RPBE, for the relaxed crystal."], "in_general": "The harmonic frequencies at the zone centre of the primitive cell are calculated in the ground state's own method and magnetic order, for a metal or an insulator. They leave out the longitudinal shift, anharmonicity and the rest of the zone, so they can't show that a crystal is stable. Against 15 or more crystals' measurements, r²SCAN's and HSE06's highest frequency was typically 2 or 3% off, more if soft. Our DFT code gives the force constants, or VASP the forces on displaced atoms, from which our own scripts take them. The scripts impose the crystal's symmetry and the acoustic sum rule, and find the modes."}, "notes": ["Our DFT code calculated the vibrations at Γ by perturbation theory in RPBE, for the relaxed crystal."], "values": {"lowest_optical_vibration_at_Γ_in_cm⁻¹": 124, "highest_vibration_at_Γ_without_the_longitudinal_shift_in_cm⁻¹": 654}, "structure": {"cell": {"a": 3.05, "c": 17.469}, "sites": [["Cu", "3a", 0, 0, 0], ["Ga", "3b", 0, 0, 0.5], ["O", "6c", 0, 0, 0.1081]], "relaxed_in": "RPBE", "starting_structure": "a calculated one from the Materials Project"}, "notes_on_the_results": {"notes": ["Optical vibrations at Γ in cm⁻¹, each with the element that has the largest share of its kinetic energy: 124 (×2, 59% Cu), 320 (51% Ga), 334 (×2, 100% O), 344 (×2, 77% O), 560 (80% O), 654 (100% O). In a polar crystal these are the transverse frequencies.", "Each element's frequency in cm⁻¹, if one of its atoms moved in every primitive cell, all in step, with the other atoms held, as a root mean square over sites and directions: Cu 196, Ga 211 and O 425. That leaves out the forces between an atom and its own copies, the nearest 3.0 Å away, so an atom that moved alone could be far faster. The root mean square of all the frequencies at Γ, with the three acoustic ones as zero, is 333 cm⁻¹."]}, "run_times": {"this_calculation": ["Our DFT code, RPBE DFPT Γ-point phonons with their ground state (4 atoms, 500 k-points): 38 s on 4 vCPUs (AMD EPYC)."]}}